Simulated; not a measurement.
{"formula": "RbRuAsO6", "space_group": "P312", "property": "refractive index and optical absorption", "method": {"name": "r²SCAN by independent particles, moved to HSE06's gap, without excitons, local fields, phonons or spin–orbit coupling", "program": "dft"}, "notes": ["The onsets share the error of HSE06's gap. In our tests on 13 compounds of Ru, Rh or Os without moments, to which it gave under 2.3 eV, HSE06's gap was always wider than the measured one, by 0.35 eV on average.", "Coordinates of k are in the reciprocal axes of the conventional cell."], "caution": "Some of these results are doubtful; see the notes after them.", "values": {"refractive_index_at_long_wavelengths": 2.31, "electronic_permittivity": 5.35, "refractive_index_at_589_nm": 2.53, "refractive_index_at_589_nm_by_polarisation": {"across c": 2.75, "along c": 2.13}, "birefringence_at_long_wavelengths": 0.427, "birefringence_at_589_nm": 0.615, "abbe_number": null, "onset_of_direct_absorption_at_1_per_μm_eV": 1.76, "onset_above_band_gap_eV": 0.01, "onset_of_direct_absorption_at_10_per_μm_eV": 1.86, "direct_absorption_at_589_nm_per_μm": 17, "efficiency_of_an_ideal_solar_cell_0.5_μm_thick_by_direct_absorption_percent": 24.4}, "structure": {"cell": {"a": 5.075, "c": 6.185}, "sites": [["Rb", "1a", 0, 0, 0], ["Ru", "1d", "1/3", "2/3", 0.5], ["As", "1f", "2/3", "1/3", 0.5], ["O", "6l", 0.4263, 0.0072, 0.6778]], "relaxed_in": "r²SCAN", "starting_structure": "a calculated one from the Alexandria database"}, "ground_state": {"method": "r²SCAN", "program": "dft", "energy_above_hull_meV_per_atom": 62, "magnetic_order": "none"}, "notes_on_the_results": {"notes": ["The shift to HSE06's gap, of 1.28 eV, is probably set by d or f levels. It would then be false for the other transitions, and this spectrum far from the real one.", "Every transition is moved up by 1.28 eV, which makes the least direct gap 1.76 eV, as in HSE06. That is also its band gap, to within 0.02 eV.", "The transition across r²SCAN's least direct gap, at a point near k = (0.34, 0.33, 0.22), is weak: its Kane energy 2|p|²/m is 0.06 eV, as a mean over polarisations (0.09 across c and 0.00 along c). No transition at that point up to 3.0 eV higher has a mean Kane energy of 1 eV.", "Some polarisation reaches 1 per μm at 1.76 eV, and at 2.59 eV all of them do, a spread of 0.84 eV. By axis, it is first reached at 1.76 eV across c and 2.59 eV along c.", "Up to 9 eV, the mean ε₂, smoothed by 0.1 eV, has 6 peaks, of which the lowest in energy and the most prominent are 4.1 at 2.1 eV, 5.9 at 4.3 eV, 3.6 at 5.5 eV and 4.6 at 7.2 eV.", "Light of 589 nm lies above the direct gap, so the index there is the real part of a complex one, which we haven't tested and which can change fast with the wavelength. The mean index doesn't rise from 656 nm to 486, where it is 3.03 and 1.78, so it has no Abbe number.", "Sunlight (AM1.5G) offers 21.2 mA/cm² above the band gap of 1.75 eV, of which a film 500 nm thick on a mirror, with no reflection at its front, absorbs 18.4. With only the radiative loss of a perfect absorber with that gap, a film's efficiency would be 24.4%. That is as uncertain as the absorption near the edge.", "The shift exceeds the gap that it corrects, so the strength of the absorption near the edge is uncertain.", "Spin–orbit coupling, which is left out, narrows the band gap by 0.07 eV, and may move the onsets by as much.", "The remaining notes are on the crystal's structure and ground state.", "Started from a learned potential's guess instead, DFT relaxes the crystal into another form, with space group C2 and 15.40 Å³ per atom, which is 5 meV per atom lower, and which the energy above the hull doesn't count.", "In r²SCAN, a gap as narrow as this crystal's is often half the real one, or less."], "on_the_method": {"known_error": "In our test on pyrite, in which so large a shift was set by d levels, this method put the edge of absorption over 1 eV too high."}}, "run_times": {"this_property": ["HSE06 single point with band energies (9 atoms, 135 k-points, bands at 7 k-points): 38 s on 16 vCPUs (Intel Xeon).", "r²SCAN single point with independent-particle optics (9 atoms, 294 k-points, 73 bands, k·p interpolation between the k-points): 51 s on 4 vCPUs (Intel Xeon).", "r²SCAN single point with independent-particle optics (9 atoms, 294 k-points, 1 k-point for the optics, 17 empty bands): 24 s on 4 vCPUs (Intel Xeon).", "Together these used 15 vCPU-minutes."]}}